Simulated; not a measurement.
{"formula": "Ba3In4Bi4", "space_group": "Immm", "property": "Bader charges", "method": {"name": "r²SCAN+rVV10, with Bader's analysis of the density", "program": "our DFT code", "known_error": "In our tests on over 100 crystals, our DFT code's and VASP's mean charges of an element differed by 0.01 e in the median, and by about 0.3 e at most, in perchlorates, where our DFT code's match a calculation with all the electrons."}, "notes": ["Sites are numbered by element in the order of the structure's list, and are given only where an element's atoms differ by 0.05 e or more.", "A Bader charge is not an oxidation state: in a salt it's usually smaller, and in an alloy it also counts how the atoms share the space.", "Our own script averages the atoms' charges, and gives any maximum of the density on a bond between two like atoms of a non-metal or metalloid to those atoms.", "Electrons between the atoms, as in an electride, count as an atom's unless the density has a maximum there.", "The values leave out spin–orbit coupling."], "values": {"mean_charges_e": {"Ba": 1.27, "In": 0.01, "Bi": -0.96}, "charges_of_unlike_sites_e": {"Ba1": 1.31, "Ba2": 1.25, "Bi1": -1.21, "Bi2": -0.71}, "mean_basin_volumes_Å3": {"Ba": 30.1, "In": 30.7, "Bi": 43.2}}, "structure": {"cell": {"a": 4.775, "b": 9.809, "c": 16.473}, "sites": [["Ba", "2a", 0, 0, 0], ["Ba", "4j", 0.5, 0, 0.386], ["In", "8l", 0, 0.295, 0.3197], ["Bi", "4h", 0, 0.2216, 0.5], ["Bi", "4i", 0, 0, 0.219]], "relaxed_in": "r²SCAN+rVV10", "starting_structure": "a calculated one from the Alexandria database"}, "ground_state": {"method": "r²SCAN+rVV10", "program": "our DFT code", "energy_above_hull_meV_per_atom": 37, "magnetic_order": "none"}, "run_times": {"this_property": ["Our DFT code, r²SCAN+rVV10 single point with Bader charges (11 atoms, 225 k-points): 19 s on 16 vCPUs (AMD EPYC)."]}}